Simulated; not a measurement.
{"formula": "K4PoO4", "space_group": "P-1", "property": "relaxed structure and formation energy", "method": {"name": "r²SCAN", "program": "our DFT code", "known_error": "On oxides and halides in our tests, it missed measured formation enthalpies by 0.07 eV per atom and volumes by 1% on average."}, "notes": ["A learned potential took the relaxation's first steps, and DFT finished it. No distortion of lower symmetry was looked for, except any that an order of spins or orbitals brings, so the crystal may be unstable against one.", "The values with spin–orbit coupling rest on a further run, with no atom moved. All the others leave it out. In our tests on six compounds, our DFT code and VASP differed by 0.01 eV per atom on average in the coupling's effect on the formation energy.", "The hull is built from a list of measured and predicted phases of these elements, in the same method. Most of those were relaxed by a learned potential and then loosely by DFT, which in a few left the potential's cell as it was.", "Without spin–orbit coupling, which lowers free atoms of Tl, Pb, Bi and Po, the cohesive energy is too high.", "The density takes Po's mass number as 209.", "A label such as K1 counts that element's sites, in the structure's order.", "The formation energy is relative to bcc K, simple cubic Po and O₂ molecules.", "Nearly all the compounds of Po from which the hull is built are copies of like elements' compounds, so a missing competing phase is likelier than usual.", "Polonium has no stable isotope, so this crystal is radioactive."], "caution": "Some of these results are doubtful; see the notes after them.", "structure": {"cell": {"a": 6.61, "b": 6.741, "c": 9.747, "alpha": 87.73, "beta": 72.18, "gamma": 68.18}, "sites": [["K", "2i", 0.0032, 0.2086, 0.1121], ["K", "2i", 0.1844, 0.289, 0.7091], ["K", "2i", 0.2304, 0.7547, 0.4972], ["K", "2i", 0.4449, 0.7454, 0.1055], ["Po", "2i", 0.4066, 0.2588, 0.2834], ["O", "2i", 0.1994, 0.0689, 0.3254], ["O", "2i", 0.2371, 0.45, 0.1582], ["O", "2i", 0.328, 0.9606, 0.8669], ["O", "2i", 0.4011, 0.5406, 0.7114]], "relaxed_in": "r²SCAN", "before_relaxation": {"source": "a guess, made by putting other elements into another crystal's structure, with its cell estimated from like compounds, by learned potentials and a fit to DFT's volumes", "space_group": "P-1", "cell": {"a": 6.589, "b": 6.784, "c": 9.525, "alpha": 87.8, "beta": 72.7, "gamma": 67.5}, "sites": [["K", "2i", 0.0098, 0.2145, 0.1081], ["K", "2i", 0.1847, 0.2844, 0.6996], ["K", "2i", 0.2218, 0.7585, 0.4969], ["K", "2i", 0.4452, 0.7476, 0.1044], ["Po", "2i", 0.4132, 0.2633, 0.2936], ["O", "2i", 0.2105, 0.0719, 0.3305], ["O", "2i", 0.238, 0.454, 0.1649], ["O", "2i", 0.3211, 0.9575, 0.8616], ["O", "2i", 0.3913, 0.5354, 0.7166]]}}, "values": {"formation_energy_eV_per_atom": -1.417, "energy_above_hull_meV_per_atom": 7, "cohesive_energy_eV_per_atom": 3.3, "band_gap_eV": 2.29, "gap_is_direct": false, "least_direct_gap_eV": 2.32, "density_g_per_cm3": 3.73, "volume_Å3_per_atom": 21.25, "magnetic_order": "none", "formation_energy_with_spin_orbit_eV_per_atom": -1.355, "band_gap_with_spin_orbit_eV": 2.25, "least_direct_gap_with_spin_orbit_eV": 2.27, "dimensions_of_bonding": 3, "is_polar": false, "nearest_neighbours_Å": {"Po–O": 2.01, "K–O": 2.6}, "neighbours": {"K1": "5 O at 2.65 to 2.77 Å", "K2": "3 O (1 at 2.60, 1 at 2.62 and 1 at 2.69 Å) [KO₃, with angles of 100, 108 and 111°]", "K3": "4 O (1 at 2.63, 1 at 2.67 and 2 at 2.78 Å) [KO₄, with angles of 90 to 157°]", "K4": "6 O at 2.71 to 2.96 Å", "Po": "4 O at 2.01 to 2.18 Å [PoO₄, with angles of 93, 94, 101 and 168°]", "O1 and O2": "1 Po at 2.01 to 2.14 Å and 4 K at 2.62 to 2.77 Å", "O3 and O4": "1 Po at 2.02 to 2.18 Å and 5 K at 2.60 to 2.96 Å"}, "shortest_distances_of_other_pairs_Å": {"K–K": 3.38, "K–Po": 3.61}, "lowest_mixture_of_other_formulas": [{"formula": "K6PoO6", "space_group": "R-3", "share_of_atoms": 0.722, "formation_energy_eV_per_atom": -1.397, "structure_is_by_analogy": true}, {"formula": "K2PoO3", "space_group": "P2_1/c", "share_of_atoms": 0.222, "formation_energy_eV_per_atom": -1.494, "structure_is_by_analogy": true}, {"formula": "K2Po", "space_group": "Fm-3m", "share_of_atoms": 0.056, "formation_energy_eV_per_atom": -1.096, "structure_is_by_analogy": true}], "energy_above_that_mixture_meV_per_atom": -16}, "notes_on_the_results": {"notes": ["The crystal lies 7 meV per atom above another structure of this formula, one built by analogy with a form of K₄PbO₄, in space group P-1 too but with its atoms arranged differently. That structure has a formation energy of −1.424 eV per atom and 20.7 Å³ per atom, and is listed with 18 atoms in its primitive cell. On its own mesh of k-points, that structure's gap is 2.7 eV in r²SCAN.", "The relaxed crystal is itself among the listed phases, one built by analogy with a form of K₄TeO₄.", "No moments survive from a start with parallel spins.", "The band gap is indirect, from a point near k = (0.2, 0.28, −0.02) to a point near k = (0.47, 0.08, −0.15). The least direct gap lies at a point near k = (0.48, 0.06, −0.04). Here k is in the reciprocal axes of the conventional cell.", "Spin–orbit coupling narrows the gap in r²SCAN little, if at all. In our tests on such compounds of Pb, Bi or Po, that gap was typically 20 to 30% narrower than HSE06's, which may itself be too wide."]}, "run_times": {"relaxation_and_ground_state": ["The learned potential PET-MAD, first guess at the structure, which DFT may not use (18 atoms): 27 s on 4 vCPUs (AMD EPYC).", "Our DFT code, r²SCAN single point, 2 runs (18 atoms): 23 s (24 k-points, spin-polarised) and 26 s (120 k-points) on 16 vCPUs (Intel Xeon).", "Our DFT code, r²SCAN single point (18 atoms, 18 k-points): 23 s on 4 vCPUs (Intel Xeon).", "Our DFT code, r²SCAN relaxation (18 atoms, 24 k-points, 15 steps): 92 s on 16 vCPUs (Intel Xeon).", "Our DFT code, r²SCAN single point with band energies, 3 runs (18 atoms, 24 k-points): from 12 s (bands at 30 k-points) to 34 s (bands at 132 k-points) on 16 vCPUs (Intel Xeon), summing to 72 s.", "Our DFT code, r²SCAN+SOC single point with band energies (18 atoms, 18 k-points, bands at 17 k-points): 1.8 min on 16 vCPUs (Intel Xeon).", "Together these used 89 vCPU-minutes."]}}